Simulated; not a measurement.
{"subject": "a clean grain boundary", "material": "Mo (bcc)", "boundary": "Σ67 (972)[-111] symmetric tilt boundary", "method": "Plane-wave PAW DFT in our DFT code, at 0 K, without vibrations or spin–orbit coupling. The cell is a periodic bicrystal of 124 atoms, with two equivalent boundaries about 17 Å apart. r²SCAN relaxed its atoms (to 0.01 eV/Å, from a shaken start in place of the program's test for saddles) and its third vector, with the other two held at r²SCAN's bulk lattice. The boundary's energy is the bicrystal's excess over the perfect crystal, on the same k-points in the plane. The work of separation is the energy to part one boundary into two faces in the same repeat, so it has no plastic work and no larger reconstruction. The faces are as the cut leaves them, and may keep part of the boundary. r²SCAN relaxed the faces on a coarser mesh, and their energy is on the bicrystal's. The values in PBEsol and RPBE are single points on r²SCAN's structures, scaled evenly to each method's own bulk volume. The bicrystal's mesh has 54 k-points, a Gaussian smearing of 0.15 eV is extrapolated to none, and the smooth cutoff's middle is 450 eV in r²SCAN, 450 eV in PBEsol and 450 eV in RPBE. The search for lower electronic states was on for these energies.", "search": "Potentials only proposed the structures. 2,365 trials, many with annealing, varied the grains' slide and the boundary's number of atoms, in repeats of up to 2 coincidence cells. Most ran on the learned potential NEP89, and the learned potential PET-MAD ranked the best. The first two searches, which were independent, ended on the same energy. r²SCAN relaxed 5 candidates, and this is the lowest that ended soundly, or the simplest within 0.003 J/m² plus 0.7% of it. The cut is the weakest that the potential found among 93 flat and wavy ones, with the two weakest compared in r²SCAN.", "lab_check": "This sort missed its lab check, of clean boundaries in metals. The median of three of our higher-energy boundaries stood for a polycrystal. The energies were measured hot, and ours are at 0 K. Works of separation are unchecked.", "our_tests": "These are of samples from all our crystals. Of 62 boundaries searched again, about three times as long and from other seeds, 4 fell by 3 to 5% in energy and no other by over 1%. In 30, grains 1.7 times as thick changed the energy by 1.3% on average (at most 6.5%), and the excess volume by 0.03 Å (10% of its mean). Relaxing 13 again, with no symmetry and the program's own tolerances and test for saddles, left 12 within 0.5%, while one grain of the other transformed. On six, VASP's r²SCAN was within 3% of our DFT code's in the work of separation, and in the energy within 4%, or 0.003 J/m² for a twin of 0.02.", "geometry": {"relation": "The upper grain is the lower one turned by 180° about the boundary's normal.", "disorientation_deg": 24.4, "lower_grain's_directions": {"x": "[-111]", "y": "[5 -11 16]"}, "r²SCAN_lattice_constants_A": [3.151, 3.151, 3.151], "in_series": ["symmetric tilt about [-111], at 24.4° (the tilt angle, which is 0° on (110))"]}, "boundary_energy_J_m2": {"r²SCAN": 2.015, "PBEsol": 1.986, "RPBE": 1.811}, "work_of_separation_J_m2": {"r²SCAN": 4.39, "PBEsol": 4.64, "RPBE": 3.77}, "agreement": "The methods agree on the sign of the boundary's energy, and span 10% of r²SCAN's value. The methods agree on the sign of the work of separation, and span 20% of r²SCAN's value.", "r²SCAN_plain_faces": {"about": "r²SCAN relaxed the perfect crystal's slab, 14 Å thick or more and in its smallest repeat, at the flat cut on this plane that the potential found weakest. Where the grains' planes differ, it's the mean of their two slabs. The work to those faces is the work of that cleaving less the boundary's energy.", "work_of_cleaving_the_perfect_crystal_J_m2": 6.42, "work_of_separation_to_those_faces_J_m2": 4.4}, "r²SCAN_form": {"about": "A bond joins atoms within 3.8 Å. An atom is disturbed if its nearest shells, of twelve or more atoms, lie, as a root mean square, over a tenth of the shortest bond from their places in either grain. A hole's radius is the distance from its middle to the nearest nucleus. Counts are for one boundary.", "excess_volume_A3_per_A2": 0.22, "repeat_in_coincidence_cells": 1, "repeat's_area_A2": 57.5, "the_boundary's_plane_is": "no mirror or glide plane", "disturbed_atoms_per_nm2": 31.3, "net_bonds_missing_per_nm2": 7.0, "bonds_cut_in_separation_per_nm2": 55.7, "shortest_distances_A": {"bicrystal": {"Mo–Mo": 2.42}, "bulk": {"Mo–Mo": 2.73}}, "roomiest_hole's_radius_A": {"bicrystal": 2.11, "bulk": 1.76}}, "r²SCAN_sites": {"about": "The 12 most disturbed of the boundary's unlike sites, and then the bulk's.", "columns": ["element", "height_over_the_boundary_A", "in_each_repeat", "bonds", "shortest_bond_A", "mean_bond_A", "voronoi_volume_A3", "bader_charge_e"], "rows": [["Mo", 0.83, 1, 12, 2.51, 2.85, 15.5, -0.19], ["Mo", -0.43, 1, 12, 2.51, 2.87, 16.1, -0.14], ["Mo", -0.37, 1, 12, 2.47, 2.81, 15.0, -0.15], ["Mo", 0.74, 1, 12, 2.42, 2.79, 14.7, -0.13], ["Mo", -0.76, 1, 15, 2.69, 3.07, 17.7, 0.1], ["Mo", -0.31, 1, 15, 2.66, 3.03, 17.2, 0.1], ["Mo", 0.83, 1, 14, 2.65, 2.95, 16.2, -0.02], ["Mo", 1.15, 1, 15, 2.66, 3.04, 17.4, 0.1], ["Mo", 1.12, 1, 15, 2.72, 3.09, 18.3, 0.11], ["Mo", -1.36, 1, 13, 2.42, 2.88, 15.5, -0.05], ["Mo", -2.18, 1, 13, 2.47, 2.89, 15.8, -0.02], ["Mo", 2.57, 1, 13, 2.54, 2.91, 16.3, -0.01], ["Mo", "bulk", null, 14, 2.73, 2.91, 15.6, 0.0]]}, "r²SCAN_other_forms": [{"repeat_in_coincidence_cells": 1, "boundary_energy_J_m2": 2.059, "excess_volume_A3_per_A2": 0.22}, {"repeat_in_coincidence_cells": 1, "boundary_energy_J_m2": 2.066, "excess_volume_A3_per_A2": 0.23}], "r²SCAN_structure": {"about": "The relaxed bicrystal, in Cartesian Å. One boundary lies at z = 17.09, and the other at about 0.", "cell": [[2.729, 0.0, 0.0], [0.91, 21.058, 0.0], [0.0, 0.0, 34.185]], "atoms": ["Mo 1.03 11.12 0.74", "Mo 2.80 1.92 0.83", "Mo 2.85 13.67 0.83", "Mo 2.06 16.26 1.12", "Mo 2.03 4.44 1.15", "Mo 1.19 7.06 1.91", "Mo 1.24 18.88 1.94", "Mo 2.95 9.48 2.46", "Mo 2.01 0.24 2.57", "Mo 1.99 12.09 2.96", "Mo 1.09 2.79 3.17", "Mo 1.12 14.61 3.24", "Mo 2.96 5.25 3.69", "Mo 2.98 17.07 3.74", "Mo 2.04 7.78 4.32", "Mo 2.06 19.57 4.41", "Mo 1.12 10.33 4.84", "Mo 0.22 1.03 5.01", "Mo 2.93 12.88 5.31", "Mo 2.03 3.55 5.60", "Mo 2.05 15.38 5.74", "Mo 1.13 6.05 6.16", "Mo 1.16 17.85 6.28", "Mo 2.94 8.59 6.74", "Mo 2.96 20.36 6.88", "Mo 2.03 11.13 7.24", "Mo 1.14 1.82 7.47", "Mo 1.13 13.65 7.72", "Mo 0.21 4.33 8.05", "Mo 2.97 16.14 8.21", "Mo 2.03 6.85 8.61", "Mo 2.06 18.65 8.77", "Mo 1.11 9.38 9.16", "Mo 0.23 0.09 9.36", "Mo 2.95 11.89 9.67", "Mo 2.03 2.60 9.93", "Mo 2.06 14.41 10.15", "Mo 1.11 5.11 10.51", "Mo 1.16 16.93 10.67", "Mo 2.92 7.63 11.04", "Mo 2.96 19.46 11.25", "Mo 2.02 10.17 11.61", "Mo 1.14 0.89 11.83", "Mo 1.16 12.67 12.10", "Mo 0.21 3.38 12.39", "Mo 3.01 15.21 12.56", "Mo 1.99 5.88 12.97", "Mo 2.08 17.77 13.11", "Mo 1.05 8.36 13.44", "Mo 1.13 20.26 13.78", "Mo 2.94 10.98 14.10", "Mo 2.07 1.66 14.29", "Mo 2.16 13.49 14.49", "Mo 1.16 4.18 14.84", "Mo 1.25 16.11 14.92", "Mo 2.80 6.52 15.52", "Mo 2.90 18.49 15.59", "Mo 1.81 9.03 15.73", "Mo 1.15 0.07 16.33", "Mo 0.36 2.62 16.67", "Mo 3.20 14.62 16.72", "Mo 1.45 12.15 16.79", "Mo 2.61 9.94 17.83", "Mo 0.84 19.14 17.92", "Mo 0.79 7.38 17.92", "Mo 1.58 4.80 18.21", "Mo 1.61 16.61 18.24", "Mo 2.45 14.00 19.00", "Mo 2.40 2.18 19.04", "Mo 0.69 11.58 19.56", "Mo 1.63 20.82 19.66", "Mo 1.65 8.97 20.06", "Mo 2.55 18.27 20.26", "Mo 2.52 6.45 20.34", "Mo 0.68 15.80 20.78", "Mo 0.65 3.99 20.83", "Mo 1.60 13.27 21.41", "Mo 1.58 1.49 21.51", "Mo 2.52 10.72 21.93", "Mo 3.42 20.02 22.11", "Mo 0.71 8.17 22.40", "Mo 1.61 17.51 22.70", "Mo 1.59 5.68 22.83", "Mo 2.51 15.00 23.26", "Mo 2.48 3.20 23.37", "Mo 0.70 12.46 23.83", "Mo 0.68 0.70 23.98", "Mo 1.61 9.93 24.34", "Mo 2.50 19.24 24.57", "Mo 2.51 7.41 24.81", "Mo 3.43 16.72 25.15", "Mo 0.67 4.91 25.30", "Mo 1.61 14.21 25.70", "Mo 1.58 2.41 25.86", "Mo 2.53 11.68 26.26", "Mo 3.41 20.96 26.45", "Mo 0.69 9.16 26.76", "Mo 1.61 18.46 27.03", "Mo 1.58 6.65 27.24", "Mo 2.53 15.95 27.60", "Mo 2.48 4.12 27.76", "Mo 0.72 13.43 28.13", "Mo 0.68 1.60 28.34", "Mo 1.62 10.89 28.70", "Mo 2.50 20.17 28.92", "Mo 2.48 8.38 29.19", "Mo 3.42 17.68 29.49", "Mo 0.63 5.85 29.65", "Mo 1.64 15.18 30.06", "Mo 1.56 3.29 30.20", "Mo 2.59 12.70 30.53", "Mo 2.51 0.79 30.87", "Mo 0.70 10.08 31.20", "Mo 1.57 19.40 31.39", "Mo 1.48 7.57 31.59", "Mo 2.48 16.88 31.94", "Mo 2.39 4.95 32.01", "Mo 0.84 14.53 32.62", "Mo 0.74 2.56 32.68", "Mo 1.83 12.03 32.82", "Mo 2.49 20.99 33.42", "Mo 3.28 18.44 33.76", "Mo 0.44 6.44 33.81", "Mo 2.19 8.91 33.88"]}, "run_times": ["search for the boundary's low forms, on the learned potential NEP89 (in LAMMPS) and the learned potential PET-MAD, 2 runs: 1,222 to 1,481 s each on 16 vCPUs (AMD EPYC).", "r²SCAN relaxation of the bulk, in our DFT code (1 atoms): 12 s on 16 vCPUs (AMD EPYC).", "r²SCAN relaxation of one form of the boundary, with single points of it and of the perfect crystal, in our DFT code, 4 runs (124 to 126 atoms): 469 to 784 s each on 16 vCPUs (AMD EPYC).", "r²SCAN relaxation of one form of the boundary, with single points of it and of the perfect crystal, in our DFT code (250 atoms): 1,255 s on 32 vCPUs (Intel Xeon).", "r²SCAN single points of the bicrystal and the perfect crystal, in our DFT code, 3 runs (124 to 126 atoms): 60 to 101 s each on one H100.", "search for the weakest cut, on the learned potential PET-MAD (124 atoms): 89 s on 16 vCPUs (AMD EPYC).", "r²SCAN relaxation and single point of the cleaved cell, in our DFT code, 2 runs (124 atoms): 1,161 to 1,174 s each on 32 vCPUs (AMD EPYC).", "PBEsol relaxation of the bulk, in our DFT code (1 atoms): 13 s on 16 vCPUs (AMD EPYC).", "PBEsol single points of the bicrystal and the perfect crystal, in our DFT code (124 atoms): 36 s on one H100.", "PBEsol single point of the cleaved cell, in our DFT code (124 atoms): 730 s on 32 vCPUs (Intel Xeon).", "RPBE relaxation of the bulk, in our DFT code (1 atoms): 13 s on 16 vCPUs (AMD EPYC).", "RPBE single points of the bicrystal and the perfect crystal, in our DFT code (124 atoms): 46 s on one H100.", "RPBE single point of the cleaved cell, in our DFT code (124 atoms): 531 s on 32 vCPUs (AMD EPYC).", "search for the perfect crystal's weakest flat cut, on the learned potential PET-MAD (52 atoms): 29 s on 8 vCPUs (AMD EPYC).", "r²SCAN relaxation and single point of the cleaved cell, in our DFT code (52 atoms): 25 s on one H100."]}